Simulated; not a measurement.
{"reaction": "MgCp(vinyl) → MgCp + vinyl", "what": "Loss of vinyl from (cyclopentadienyl)(vinyl)magnesium as a radical, in the gas", "ligands": {"Cp": "cyclopentadienyl", "vinyl": "vinyl"}, "about": "Each species is calculated as one uncharged molecule in vacuum, in its lowest form found, whatever its form in a real solid, liquid or vapour. Molecules are chosen to fill series, and some have never been made.", "series": ["Loss of X from MgCpX as a radical, in the gas", "Loss of vinyl from Mg(vinyl)Z as a radical, in the gas"], "method": {"program": "The DFT code, in Gaussian basis sets, with all electrons and scalar relativity (X2C).", "structures": "Shapes, conformers and spins were searched with the learned potential OrbMol-v2. The lowest few of each spin were then relaxed in PBE0-D3(BJ), which also gave the harmonic vibrations. That used x2c-TZVPPall on C and H, and the energies' basis on other atoms.", "energies": "Single points on those structures, each with a search for lower electronic states, in x2c-TZVPPall (quadruple zeta from K on) with added diffuse functions, and with no counterpoise correction. Open shells are unrestricted, and so is a singlet where that lowers it. Each species has the spin that is lowest in ωB97M-V, which is the main method. ωB97M(2) is a double hybrid.", "CCSD(T)": "On restricted Hartree–Fock orbitals, in x2c-TZVPPall, plus MP2's change on going to x2c-QZVPPall with added diffuse functions. Hf to Hg instead have cc-pwCVTZ-PP and cc-pwCVQZ-PP, with core potentials. The valence is correlated, with any shells just under it, and the rest is frozen. It isn't extrapolated to a complete basis.", "thermal_terms": "An ideal gas at 1 bar, of rigid rotors with PBE0-D3(BJ)'s unscaled harmonic vibrations. The entropy of modes under about 100 cm⁻¹ is damped by Grimme's formula. Only one conformer counts, so entropies and free energies of floppy molecules are rough. All the methods share these terms, and the spin–orbit shift.", "charges_and_bond_orders": "Intrinsic charges and spin populations come from the DFT code's own form of intrinsic atomic orbitals, and bond orders are Wiberg–Mayer indices in similar orbitals.", "spin_orbit_coupling": "Only degenerate radicals' first-order lowering is counted, from their PBE0 orbitals, or for a free atom from the DFT code's built-in PBE atom."}, "check_against_measurements": "This reaction counts as unchecked, as the check had too few cases like it. On 36 measured main-group bond enthalpies (nearly all to H, halogens or alkyls, and none of them to Ga or In), ωB97M-V is off by a mean of 10 kJ/mol (3.1%), and passes the marks that were set beforehand.", "check_of_the_search": "Of 139 random reactions that were searched again, with 2.5 times the effort and other random starts, 0 of 263 species and 2 of 32 saddles came out over 4 kJ/mol lower. The largest fall in a barrier was 41 kJ/mol (13%). The reaction enthalpies moved by a mean of 0.1 kJ/mol (0.04%). That leaves out 1 whose repeat hadn't ended.", "products_less_reactants": {"enthalpy_at_298_K_kJ_per_mol": {"ωB97M-V": 313.2, "PBE0-D3(BJ)": 286.6, "r²SCAN-D4": 274.2, "ωB97M(2)": 297.8, "CCSD(T)": 303.0}, "agreement": "The 5 values agree on its sign. They span 39 kJ/mol, or 12% of ωB97M-V's.", "its_parts_kJ_per_mol": {"ωB97M-V electronic energy": 324.1, "spin–orbit shift": 0.0, "PBE0-D3(BJ) zero-point energy": -11.8, "heating to 298 K": 1.0}, "PBE0-D3(BJ)_entropy_at_298_K_J_per_mol_K": 143, "ωB97M-V_Gibbs_energy_at_1_bar_kJ_per_mol": {"298 K": 270, "500 K": 239, "700 K": 208}, "D3(BJ)_dispersion's_part_of_PBE0's_value_kJ_per_mol": 6.7}, "the_broken_bond_in_PBE0-D3(BJ)": {"ligand": "vinyl", "distances_Å": {"Mg–C": 2.067}, "bond_order": 0.55, "relaxed_force_constant_N_per_m": 174, "ligand's_intrinsic_charge_e": -0.66, "ligand's_Bader_charge_e": -0.79, "electronic_energy_to_part_the_unrelaxed_fragments_kJ_per_mol": 326, "their_relaxation_afterwards_kJ_per_mol": {"the rest": -1, "the ligand": -28}}, "ceilings_on_the_rate": {"method": "A rough ceiling, as no path was searched: the equilibrium constant, times the rate at which the two products would rejoin if every collision of hard spheres 5 Å across did so, and at most kT/h. A barrier to rejoining, a change of spin or the need to line up makes the real rate lower, perhaps by powers of ten. It's the forward rate alone, in the high-pressure limit, so a small molecule at a reactor's pressure can be far slower, and a surface far faster. The rates aren't checked against measurements, and an error of 10 kJ/mol changes one 8-fold at 300 °C. The methods share their entropies, whose error can be tenfold too, and isn't in the spread.", "200 °C": {"log10_of_the_rate_per_s": {"ωB97M-V": -17.0, "PBE0-D3(BJ)": -14.0, "r²SCAN-D4": -12.6, "ωB97M(2)": -15.2, "CCSD(T)": -15.8}, "spread_across_methods_in_powers_of_ten": 4.3, "in_ωB97M-V": {"set_by": "the products' parting", "ΔH_kJ_per_mol": 312, "log10_of_the_prefactor_of_exp(−ΔH/RT)_per_s": 17.5}}, "300 °C": {"log10_of_the_rate_per_s": {"ωB97M-V": -10.9, "PBE0-D3(BJ)": -8.5, "r²SCAN-D4": -7.3, "ωB97M(2)": -9.5, "CCSD(T)": -10.0}, "spread_across_methods_in_powers_of_ten": 3.6, "in_ωB97M-V": {"set_by": "the products' parting", "ΔH_kJ_per_mol": 311, "log10_of_the_prefactor_of_exp(−ΔH/RT)_per_s": 17.4}}, "400 °C": {"log10_of_the_rate_per_s": {"ωB97M-V": -6.6, "PBE0-D3(BJ)": -4.6, "r²SCAN-D4": -3.6, "ωB97M(2)": -5.4, "CCSD(T)": -5.8}, "spread_across_methods_in_powers_of_ten": 3.0, "in_ωB97M-V": {"set_by": "the products' parting", "ΔH_kJ_per_mol": 310, "log10_of_the_prefactor_of_exp(−ΔH/RT)_per_s": 17.4}}}, "species": [{"species": "MgCp(vinyl)", "name": "(cyclopentadienyl)(vinyl)magnesium", "formula": "C7H8Mg", "spin": "singlet", "starts_relaxed": {"by the learned potential": 32, "by DFT, until clearly higher": 1}, "in_PBE0-D3(BJ)": {"bonds_to_the_centre": [{"ligand": "Cp", "count": 1, "binds": "by 5 of its 5 possible donor atoms", "distances_Å": {"Mg–C": [2.315, 2.316, 2.317, 2.318, 2.318]}, "sum_of_those_bonds'_orders": 0.27, "ligand's_intrinsic_charge_e": -0.91}, {"ligand": "vinyl", "count": 1, "distances_Å": {"Mg–C": 2.067}, "bond_order": 0.55, "relaxed_force_constant_N_per_m": 174, "ligand's_intrinsic_charge_e": -0.66}], "angles_degrees": {"C–Mg–Cp": [179]}, "centre's_charge_e": {"intrinsic": 1.57, "Bader": 1.64}, "dipole_moment_D": 1.02, "highest_filled_level_eV": -6.95, "orbital_gap_eV": 6.56, "zero_point_energy_kJ_per_mol": 327.4, "entropy_at_298_K_J_per_mol_K": 385, "strongest_harmonic_infrared_bands_[cm⁻¹,km/mol]": [[381, 46], [596, 76], [804, 274], [1033, 52], [3088, 42]], "atoms_Å": "Mg 0.000 0.000 0.000; C -2.126 -0.650 0.646; C -2.174 -0.332 -0.732; C -1.876 1.044 -0.873; C -1.647 1.577 0.417; C -1.801 0.530 1.356; H -2.327 -1.618 1.081; H -2.415 -1.015 -1.533; H -1.854 1.597 -1.801; H -1.416 2.607 0.647; H -1.709 0.621 2.428; C 2.601 -1.353 0.691; C 2.005 -0.485 -0.131; H 2.069 -1.868 1.490; H 3.659 -1.609 0.621; H 2.669 -0.050 -0.882"}}, {"species": "MgCp", "name": "(cyclopentadienyl)magnesium", "formula": "C5H5Mg", "spin": "doublet", "⟨S²⟩_in_ωB97M-V": 0.75, "starts_relaxed": {"by the learned potential": 24, "by DFT, until clearly higher": 1}, "in_PBE0-D3(BJ)": {"bonds_to_the_centre": [{"ligand": "Cp", "count": 1, "binds": "by 5 of its 5 possible donor atoms", "distances_Å": {"Mg–C": [2.349, 2.349, 2.351, 2.352, 2.353]}, "sum_of_those_bonds'_orders": 0.27, "ligand's_intrinsic_charge_e": -0.94}], "centre's_charge_e": {"intrinsic": 0.94, "Bader": 0.89}, "centre's_intrinsic_spin_population": 0.94, "dipole_moment_D": 0.46, "highest_filled_level_eV": -4.89, "orbital_gap_eV": 2.96, "zero_point_energy_kJ_per_mol": 219.4, "entropy_at_298_K_J_per_mol_K": 295, "strongest_harmonic_infrared_bands_[cm⁻¹,km/mol]": [[383, 48], [802, 247], [1033, 30], [1156, 8], [1470, 5]], "atoms_Å": "Mg 0.000 0.000 0.000; C -0.815 2.184 -0.316; C 0.221 2.251 0.643; C 1.426 1.867 0.013; C 1.135 1.562 -1.337; C -0.250 1.758 -1.540; H -1.852 2.436 -0.150; H 0.114 2.563 1.672; H 2.402 1.834 0.474; H 1.850 1.255 -2.087; H -0.779 1.628 -2.472"}}, {"species": "vinyl", "name": "vinyl radical", "formula": "C2H3", "smiles": "[CH]=C", "spin": "doublet", "⟨S²⟩_in_ωB97M-V": 0.762}], "run_times": ["search over shapes, conformers and spins, with the learned potential OrbMol-v2, 3 runs (5 to 16 atoms): 14 to 82 s each on 4 vCPUs (AMD EPYC).", "PBE0-D3(BJ) relaxations and vibrations, in the DFT code (16 atoms): 91 s on 8 vCPUs (AMD EPYC).", "single points in four functionals, with PBE0's charges and bond orders, in the DFT code (16 atoms): 74 s on 8 vCPUs (AMD EPYC).", "PBE0-D3(BJ) relaxations and vibrations, in the DFT code, 2 runs (5 to 11 atoms): 19 to 46 s each on 4 vCPUs (AMD EPYC).", "single points in four functionals, with PBE0's charges and bond orders, in the DFT code, 2 runs (5 to 11 atoms): 16 to 67 s each on 4 vCPUs (AMD EPYC).", "CCSD(T) in a triple-zeta basis, and MP2 in a quadruple-zeta one, in the DFT code, 2 runs (11 to 16 atoms): 84 to 184 s each on 16 vCPUs (AMD EPYC).", "CCSD(T) in a triple-zeta basis, and MP2 in a quadruple-zeta one, in the DFT code (5 atoms): 8 s on 4 vCPUs (AMD EPYC).", "PBE0-D3(BJ) single points of the two unrelaxed fragments, in the DFT code (11 atoms): 7 s on 4 vCPUs (AMD EPYC)."]}